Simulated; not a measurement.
{"formula": "LuFeB4", "space_group": "Pbam", "property": "magnetic ground state among collinear orders", "method": {"name": "r²SCAN", "program": "dft", "known_error": "On metals of V to Ni other than oxides and halides in our tests, it told rightly whether a magnet has a net moment or is an antiferromagnet in 82 of 96, made strong magnets' net moments 14% too large on average, and gave moments to 13 of 22 that have no magnetic order. Its competing phases and elements may have used one too. Put on one zero, their energies agreed within 0.13 meV per atom in nine of ten, but about one magnetic run in fifty ended in another state."}, "notes": ["The moments are spins alone, and a site's is that within a sphere whose radius is about 0.4 of its atom's shortest bond.", "r²SCAN can give a metal moments that are too large, or that the real one lacks, and can choose the wrong order."], "caution": "Some of these results are doubtful; see the notes after them.", "values": {"magnetic_order": "antiferromagnetic", "kind_of_order_is_decided_in_this_method": false, "net_moment_μB_per_formula_unit": 0.0, "site_moments_μB": {"Fe": [1.42, -1.42]}, "list_of_orders": [{"order": "parallel spins", "energy_meV_per_magnetic_atom": 0}, {"order": "the ground state's order (spins opposed in none of the Fe–Fe pairs at 3.34 Å, 2/3 at 4.72 Å, 2/3 at 5.78 Å, all at 5.80 Å and none at 5.83 Å)", "energy_meV_per_magnetic_atom": 0.0}, {"order": "spins opposed in none of the Fe–Fe pairs at 3.34 Å, 2/3 at 4.72 Å, 2/3 at 5.78 Å, half at 5.80 Å and all at 5.83 Å", "energy_meV_per_magnetic_atom": 4.6}, {"order": "spins opposed in all of the Fe–Fe pairs at 3.34 Å, 2/3 at 4.72 Å, 1/3 at 5.78 Å, all at 5.80 Å and none at 5.83 Å", "energy_meV_per_magnetic_atom": 18.7}]}, "structure": {"cell": {"a": 5.825, "b": 11.262, "c": 3.338}, "sites": [["Lu", "4g", 0.1274, 0.1498, 0], ["Fe", "4g", 0.1293, 0.4143, 0], ["B", "4h", 0.0227, 0.6924, 0.5], ["B", "4h", 0.1133, 0.5473, 0.5], ["B", "4h", 0.1373, 0.9682, 0.5], ["B", "4h", 0.2162, 0.8155, 0.5]], "relaxed_in": "r²SCAN", "starting_structure": "a calculated one from the Materials Project"}, "ground_state": {"method": "r²SCAN", "program": "dft", "energy_above_hull_meV_per_atom": 0}, "notes_on_the_results": {"notes": ["By their coarse meshes of k-points, the list's energies can be several meV off.", "The magnetic order is undecided, since the lowest states are too close to rank with confidence. One of them has a net moment of 1.4 μB per formula unit, and the values are for another. Spins are parallel out to 4.14 Å, and opposed in all of the Fe–Fe pairs at 4.71 Å and in none at 4.73 Å. The spins form (010) layers 1.9 to 3.7 Å apart, two up and two down.", "This is the lowest state found from 21 collinear starts. The list's distances and energies, per Fe, are from rougher runs with fewer k-points, on the structure relaxed from parallel spins. With the two compared states relaxed and with the full k-points, this state lies 2.6 meV per Fe below parallel spins. The list leaves out further states, from +21 up."]}}